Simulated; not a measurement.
{"material": "amorphous SiO₂/largely crystalline HfO₂ with an oxide layer of Nb, at 10.9×10¹⁴ cations/cm²", "family": "thinner and thicker dipole layers between amorphous silica and largely crystalline hafnia", "design": {"dopant": "Nb", "codopant": null, "share": 50, "cations": 12}, "added_cations_1e14_per_cm2": {"Nb": 10.88}, "method": "Learned potentials made this structure. NEP89 quenched the two films, and PET-MAD relaxed them, and then, with every mass set to 25 u, melted the middle of the stack at 5000 K, held it at 3200 K for 4.5 ps, cooled it to 1400 K in 9 ps and then to 100 K, and relaxed it. r²SCAN at 500 eV (PAW, Γ point, dipole correction) then relaxed it for up to 12 steps, towards 0.12 eV/Å. Atoms tagged 0 stayed where the potentials put them, and those tagged 2 moved as one body. The undoped stacks' and crystalline oxides' values were calculated beforehand in the DFT code, with the same PAW files. A threshold shift is the vacuum step of a blank, which is the same stack with a layer of HfO₂, less this stack's. The blank's layer has as many cations as this one. What HSE06 adds to the blank is taken from a blank with eight. No cell was tested for whether bonds still join the silica to the hafnia.", "check_against_measurements": "At this dose the method failed its check. With La, Al and Y, mean shifts from the blank were 0.37 V off, where predicting no shift gives 0.29, though the three came out in the measured order. From the stack with no layer, which wasn't the check's zero, they were 0.20 V off. The measured values were interpolated or scaled from other doses, and the other elements and quantities are unchecked at this one. No measured shift was compared for Nb.", "limits": "There is no silicon channel, gate metal or fixed charge, and the layer was put at the interface by hand. The potentials have no explicit long-range electrostatics. PET-MAD's energies favour large dipoles more than r²SCAN's do, so it probably exaggerates differences between layers. The slab's free faces can set its gap. The melt's height is fixed by an assumed volume for each oxide, which the added thickness mostly repeats.", "note": "This is one small glass. Its step scatters from glass to glass by 0.6 to 1.2 V, depending on the layer, so only the mean of many is a prediction. A state's shares are as the DFT code divides it among the atoms, and another division would give other shares.", "zero_of_the_shifts": "The blank only adds HfO₂ to HfO₂, which should shift nothing, yet its vacuum step lies 0.41 ± 0.05 V from that of the stack with no layer, for an unknown cause. So the zero of these shifts is unsure by about that much, and those from the blank were mostly more negative than the measured ones.", "threshold_shift_of_all_cells_V": {"mean": -0.447, "standard_error": 0.063, "cells": 127, "mean_from_the_stack_with_no_layer": -0.03}, "r2SCAN": {"vacuum_step_hafnia_less_silica_eV": -1.69, "slab_gap_eV": 2.934, "highest_filled_state_shares": {"O": 0.95, "Si": 0.0, "Hf": 0.05, "Nb": 0.0}, "lowest_empty_state_shares": {"O": 0.3, "Si": 0.0, "Hf": 0.02, "Nb": 0.68}, "threshold_shift_V": 0.621, "largest_force_left_eV_per_angstrom": 0.081, "dopants": {"Nb": {"effective_coordination_number": 4.72, "oxygen_bond_angstrom": 1.925, "share_of_its_oxygens_on_Si": 0.18, "share_of_its_oxygens_on_Hf": 0.57}}, "Si_O_Si_bridges": 43, "oxygens_on_one_Si": 10, "O_O_bonds": 0}, "HSE06_on_that_structure": {"vacuum_step_hafnia_less_silica_eV": -1.811, "slab_gap_eV": 3.97}, "structure_from_the_learned_potentials": {"cell_angstrom": [10.5, 10.5, 32.0], "elements": "O O Si O Si O Si O O O O Si O Si O O Si O O O O O O Si O O O O Si O O O Si Si Si O O Si O O Si O Si O O Si Si O O Si O Si Si O Si Si O O O O O O O O O O O Si O O Si Si O O Hf Hf O O O Hf Hf O O O O Hf Hf O Hf O Hf Hf O O O O O O O Hf Hf O O O O O O O O O Hf Hf O O O Hf Hf O O Hf O Hf O O O O Hf O Hf Hf O Hf Hf O O O O O Hf O Hf O O O O O O O O O Nb O O O Nb O O Nb Nb Nb Nb Nb O O O O O Nb O Nb Nb O Nb O O O O O O Nb O O O O O O", "tags": "000011001110110101010000001100001000010110110011101011110100011001001010111221221112122122212111212211112111122112121222212221112221122212121221111111111111111111111111111111111111111111", "positions_angstrom": [[2.664, 7.051, 7.679], [5.564, 3.476, 8.15], [6.219, 0.589, 7.18], [2.446, 10.055, 9.09], [5.528, 4.331, 11.756], [5.814, 0.501, 10.425], [6.163, 3.412, 6.65], [1.375, 8.033, 5.646], [8.161, 9.902, 10.345], [6.867, 6.716, 10.247], [9.274, 10.477, 12.641], [8.824, 4.387, 7.468], [5.165, 5.901, 11.914], [8.208, 2.914, 12.004], [7.292, 1.156, 8.292], [1.078, 3.216, 10.244], [5.41, 6.345, 6.156], [4.16, 7.191, 9.954], [6.736, 7.254, 5.847], [0.212, 10.137, 10.336], [0.376, 8.959, 7.898], [8.032, 5.595, 8.148], [9.531, 3.603, 8.708], [0.558, 3.048, 8.73], [3.46, 4.846, 8.728], [6.916, 9.828, 6.446], [7.138, 4.143, 11.763], [8.075, 1.967, 10.686], [0.179, 8.973, 6.299], [4.008, 6.889, 5.462], [3.392, 2.081, 8.75], [5.607, 4.732, 5.832], [0.696, 4.013, 11.625], [7.649, 8.38, 6.638], [3.836, 6.4, 8.606], [9.908, 4.815, 6.327], [5.872, 1.86, 6.183], [9.493, 9.641, 11.271], [5.21, 6.528, 7.755], [1.324, 7.811, 10.101], [5.309, 4.736, 18.282], [7.77, 8.082, 8.248], [5.467, 7.149, 10.922], [9.52, 6.652, 9.73], [9.162, 8.438, 6.0], [3.307, 0.58, 8.128], [8.034, 6.803, 9.163], [6.142, 5.834, 14.767], [0.652, 5.646, 11.496], [0.934, 4.253, 6.222], [1.95, 3.672, 12.63], [4.21, 3.451, 9.014], [7.344, 0.76, 9.901], [7.761, 2.172, 13.364], [1.104, 9.229, 9.324], [5.249, 10.158, 11.709], [0.987, 2.714, 5.6], [4.728, 3.565, 10.576], [1.383, 4.032, 7.751], [1.86, 5.415, 5.588], [4.829, 0.07, 7.876], [9.728, 3.507, 12.101], [9.788, 8.106, 11.746], [2.594, 0.757, 6.673], [7.766, 3.491, 6.668], [1.612, 5.958, 17.302], [0.278, 0.039, 5.793], [2.464, 6.873, 6.059], [5.664, 8.594, 11.552], [0.528, 1.597, 7.982], [0.112, 7.02, 10.842], [1.073, 1.298, 6.452], [1.9, 1.557, 20.87], [10.248, 3.744, 22.886], [8.945, 5.297, 22.418], [2.39, 8.752, 26.117], [0.92, 8.756, 24.724], [7.551, 8.09, 16.783], [8.891, 8.764, 24.516], [2.392, 1.751, 26.116], [8.598, 8.717, 22.387], [1.52, 8.84, 21.018], [6.812, 9.142, 21.557], [1.244, 0.004, 26.538], [1.503, 3.425, 19.078], [2.391, 5.249, 26.114], [10.308, 3.502, 25.001], [3.554, 0.584, 18.672], [7.645, 5.254, 26.101], [3.689, 7.001, 26.487], [5.054, 7.003, 25.011], [3.572, 5.276, 22.476], [3.688, 0.002, 26.492], [2.244, 6.841, 22.431], [9.408, 9.675, 20.771], [2.358, 3.693, 22.092], [8.891, 1.753, 24.519], [4.355, 8.397, 14.097], [0.923, 5.251, 24.718], [5.052, 0.003, 25.014], [0.613, 3.367, 21.089], [2.272, 4.146, 15.284], [2.803, 8.603, 18.344], [4.752, 7.132, 22.884], [3.637, 8.757, 24.531], [7.72, 4.006, 21.701], [10.065, 7.203, 22.554], [7.613, 1.474, 17.839], [9.083, 3.05, 19.055], [6.166, 8.754, 24.718], [5.055, 3.502, 25.011], [3.3, 6.695, 18.138], [3.784, 4.617, 17.706], [6.169, 1.751, 24.724], [0.425, 0.492, 19.033], [10.31, 7.003, 25.0], [5.912, 7.855, 15.174], [8.942, 7.006, 26.469], [6.498, 0.001, 26.536], [7.644, 8.754, 26.103], [8.894, 5.255, 24.516], [3.234, 8.712, 22.442], [1.244, 3.503, 26.538], [8.94, 0.006, 26.48], [3.64, 1.75, 24.53], [4.644, 10.462, 22.726], [8.78, 0.993, 19.548], [5.821, 9.91, 18.614], [7.646, 1.752, 26.107], [10.306, 0.006, 25.004], [3.689, 3.498, 26.487], [3.36, 1.702, 22.442], [5.546, 10.416, 20.623], [6.169, 5.254, 24.717], [6.499, 3.506, 26.532], [1.247, 7.0, 26.532], [7.1, 1.284, 20.644], [8.939, 3.504, 26.472], [5.902, 7.132, 21.056], [3.64, 5.249, 24.531], [6.036, 3.223, 21.164], [0.922, 1.754, 24.722], [6.5, 7.005, 26.531], [9.95, 1.7, 21.121], [7.482, 7.303, 19.684], [4.789, 3.348, 22.904], [6.44, 4.613, 17.091], [2.382, 6.21, 19.974], [7.543, 6.842, 22.304], [10.346, 7.52, 19.252], [7.274, 10.269, 17.131], [1.968, 2.105, 16.967], [5.89, 3.619, 19.261], [10.28, 3.852, 16.78], [3.092, 9.823, 13.877], [2.117, 0.002, 22.742], [10.353, 5.274, 20.828], [7.757, 0.084, 13.757], [8.597, 7.564, 18.337], [8.491, 3.871, 17.492], [3.209, 3.168, 13.997], [4.059, 9.605, 17.384], [7.327, 8.781, 14.032], [5.714, 9.857, 16.067], [5.18, 6.234, 18.986], [5.161, 5.21, 21.282], [8.616, 9.661, 18.397], [0.901, 6.976, 20.734], [5.013, 3.698, 13.187], [1.605, 4.121, 17.08], [6.272, 4.004, 15.061], [3.686, 10.267, 12.033], [1.939, 1.503, 18.69], [7.932, 3.353, 15.693], [4.771, 3.095, 15.507], [6.014, 0.288, 13.0], [8.751, 5.712, 17.797], [4.414, 8.588, 20.769], [3.096, 10.094, 15.928], [0.58, 0.058, 21.419], [4.535, 7.684, 16.778], [8.231, 0.324, 15.552], [2.919, 1.432, 14.051], [1.551, 9.146, 13.614], [10.052, 10.241, 22.969], [4.586, 1.717, 20.881]]}, "structure_after_r2SCAN": {"cell_angstrom": [10.5, 10.5, 32.0], "elements": "O O Si O Si O Si O O O O Si O Si O O Si O O O O O O Si O O O O Si O O O Si Si Si O O Si O O Si O Si O O Si Si O O Si O Si Si O Si Si O O O O O O O O O O O Si O O Si Si O O Hf Hf O O O Hf Hf O O O O Hf Hf O Hf O Hf Hf O O O O O O O Hf Hf O O O O O O O O O Hf Hf O O O Hf Hf O O Hf O Hf O O O O Hf O Hf Hf O Hf Hf O O O O O Hf O Hf O O O O O O O O O Nb O O O Nb O O Nb Nb Nb Nb Nb O O O O O Nb O Nb Nb O Nb O O O O O O Nb O O O O O O", "tags": "000011001110110101010000001100001000010110110011101011110100011001001010111221221112122122212111212211112111122112121222212221112221122212121221111111111111111111111111111111111111111111", "positions_angstrom": [[2.664, 7.051, 7.679], [5.564, 3.476, 8.15], [6.219, 0.589, 7.18], [2.446, 10.055, 9.09], [5.412, 4.32, 11.843], [5.781, 0.492, 10.421], [6.163, 3.412, 6.65], [1.375, 8.033, 5.646], [8.136, 9.928, 10.377], [6.876, 6.744, 10.272], [9.225, 10.346, 12.729], [8.824, 4.387, 7.468], [5.147, 5.915, 11.928], [8.165, 2.906, 12.029], [7.292, 1.156, 8.292], [1.061, 3.214, 10.252], [5.41, 6.345, 6.156], [4.165, 7.193, 9.953], [6.736, 7.254, 5.847], [0.179, 10.138, 10.357], [0.376, 8.959, 7.898], [8.032, 5.595, 8.148], [9.531, 3.603, 8.708], [0.558, 3.048, 8.73], [3.46, 4.846, 8.728], [6.916, 9.828, 6.446], [7.01, 4.067, 11.938], [8.004, 2.004, 10.687], [0.179, 8.973, 6.299], [4.008, 6.889, 5.462], [3.392, 2.081, 8.75], [5.607, 4.732, 5.832], [0.626, 4.048, 11.591], [7.649, 8.38, 6.638], [3.836, 6.4, 8.606], [9.908, 4.815, 6.327], [5.872, 1.86, 6.183], [9.46, 9.625, 11.298], [5.21, 6.528, 7.755], [1.319, 7.837, 10.1], [4.815, 4.835, 18.408], [7.77, 8.082, 8.248], [5.459, 7.16, 10.937], [9.525, 6.667, 9.684], [9.162, 8.438, 6.0], [3.307, 0.58, 8.128], [8.024, 6.804, 9.161], [5.795, 6.04, 14.917], [0.635, 5.667, 11.454], [0.934, 4.253, 6.222], [1.824, 3.739, 12.656], [4.21, 3.451, 9.014], [7.312, 0.77, 9.907], [7.92, 2.066, 13.373], [1.085, 9.254, 9.328], [5.22, 10.184, 11.73], [0.987, 2.714, 5.6], [4.691, 3.566, 10.602], [1.383, 4.032, 7.751], [1.86, 5.415, 5.588], [4.829, 0.07, 7.876], [9.648, 3.581, 12.048], [9.748, 8.079, 11.721], [2.594, 0.757, 6.673], [7.766, 3.491, 6.668], [1.219, 6.107, 17.258], [0.278, 0.039, 5.793], [2.464, 6.873, 6.059], [5.6, 8.605, 11.601], [0.528, 1.597, 7.982], [0.099, 7.036, 10.807], [1.073, 1.298, 6.452], [1.408, 1.716, 21.01], [9.758, 3.912, 23.001], [8.478, 5.473, 22.545], [1.863, 8.926, 26.254], [0.393, 8.929, 24.861], [7.165, 8.285, 16.911], [8.363, 8.937, 24.654], [1.865, 1.924, 26.254], [8.113, 8.889, 22.525], [1.056, 9.012, 21.145], [6.32, 9.33, 21.723], [0.717, 0.178, 26.675], [1.096, 3.583, 19.171], [1.864, 5.422, 26.252], [9.781, 3.676, 25.138], [3.078, 0.733, 18.745], [7.118, 5.428, 26.238], [3.162, 7.175, 26.624], [4.527, 7.177, 25.148], [3.088, 5.429, 22.611], [3.161, 0.175, 26.629], [1.767, 6.982, 22.487], [8.92, 9.838, 20.912], [1.867, 3.87, 22.188], [8.364, 1.927, 24.656], [4.149, 8.528, 14.156], [0.396, 5.425, 24.855], [4.525, 0.176, 25.151], [0.108, 3.529, 21.186], [1.837, 4.13, 15.365], [2.38, 8.763, 18.374], [4.248, 7.307, 23.019], [3.11, 8.93, 24.668], [7.243, 4.216, 21.769], [9.575, 7.374, 22.706], [7.251, 1.781, 17.906], [8.746, 3.222, 19.246], [5.639, 8.928, 24.855], [4.528, 3.676, 25.148], [2.871, 6.878, 18.153], [3.308, 4.706, 17.79], [5.641, 1.925, 24.862], [-0.054, 0.639, 19.216], [9.782, 7.177, 25.137], [5.673, 8.052, 15.297], [8.414, 7.18, 26.606], [5.971, 0.174, 26.673], [7.116, 8.928, 26.24], [8.367, 5.429, 24.653], [2.758, 8.892, 22.56], [0.717, 3.677, 26.675], [8.412, 0.179, 26.617], [3.113, 1.923, 24.668], [4.135, 10.623, 22.866], [8.333, 1.181, 19.711], [5.402, 10.179, 18.708], [7.119, 1.926, 26.244], [9.779, 0.179, 25.141], [3.161, 3.672, 26.624], [2.858, 1.874, 22.57], [5.085, 10.594, 20.736], [5.641, 5.428, 24.854], [5.972, 3.68, 26.669], [0.72, 7.174, 26.67], [6.63, 1.47, 20.768], [8.412, 3.678, 26.609], [5.421, 7.3, 21.198], [3.113, 5.423, 24.668], [5.553, 3.391, 21.313], [0.395, 1.928, 24.859], [5.973, 7.178, 26.668], [9.464, 1.855, 21.305], [6.95, 7.571, 19.792], [4.292, 3.52, 23.042], [5.97, 4.698, 17.239], [1.884, 6.431, 19.97], [7.063, 7.008, 22.403], [9.852, 7.704, 19.376], [6.915, 10.517, 17.236], [1.388, 2.185, 17.078], [5.335, 3.715, 19.41], [9.833, 4.042, 16.934], [2.913, 9.937, 13.849], [1.62, 0.173, 22.895], [9.898, 5.455, 20.96], [7.716, 0.121, 13.831], [8.116, 7.691, 18.466], [8.093, 3.944, 17.635], [2.956, 3.248, 14.106], [3.682, 9.773, 17.447], [7.158, 8.84, 14.183], [5.383, 10.061, 16.168], [4.691, 6.336, 19.079], [4.672, 5.38, 21.413], [8.144, 9.872, 18.544], [0.444, 7.142, 20.824], [4.8, 3.794, 13.294], [1.226, 4.258, 17.162], [5.857, 4.231, 15.249], [3.657, 10.353, 12.057], [1.46, 1.641, 18.808], [7.511, 3.544, 15.739], [4.34, 3.255, 15.627], [6.013, 0.334, 12.997], [8.19, 5.807, 18.065], [3.942, 8.767, 20.882], [2.793, 10.201, 15.939], [0.105, 0.214, 21.566], [4.2, 7.86, 16.887], [7.966, 0.416, 15.691], [2.692, 1.508, 14.074], [1.404, 9.235, 13.494], [9.552, 10.409, 23.108], [4.097, 1.866, 21.028]]}, "run_times": ["melt and quench of 2 cells with the learned potential PET-MAD, 64 runs (186 atoms): 3,165 to 6,610 s each on 4 vCPUs (AMD EPYC, Intel Xeon).", "r²SCAN relaxation, 128 runs (186 atoms): 113 to 1,153 s each on 16 vCPUs (AMD EPYC, Intel Xeon).", "HSE06 single point, 4 runs (186 atoms): 591 to 1,228 s each on 16 vCPUs (AMD EPYC, Intel Xeon)."]}